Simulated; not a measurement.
{"formula": "Na2Ti2As2O", "space_group": "I4/mmm", "property": "the elastic constants, and the bulk, shear and Young's moduli, in HSE06+D3", "method": {"name": "small strains in HSE06, starting from the crystal as relaxed in HSE06+D3", "program": "dft", "run_in": "HSE06+D3", "in_general": "The crystal is relaxed in HSE06, with D3 dispersion if its ground state is in HSE06+D3 or has layers, chains or molecules, and strained slightly along each independent direction, in its magnetic order. Each cell's atoms are relaxed on a coarse k-mesh, and r²SCAN's change of stress on a fine one corrects for that, except in magnetic, correlated or nearly gapless insulators. The moduli are Hill's means at 0 K. The DFT code relaxes the crystal and each strained cell's atoms, and gives the stresses. Our own scripts combine them and fit the constants."}, "caution": "Some of these results are doubtful; see the notes after them.", "values": {"bulk_modulus_in_HSE06+D3_in_GPa": null, "shear_modulus_in_HSE06+D3_in_GPa": null, "Young's_modulus_in_HSE06+D3_in_GPa": null}, "structure": {"cell": {"a": 4, "c": 14.718}, "sites": [["Na", "4e", 0, 0, 0.1826], ["Ti", "4c", 0, 0.5, 0], ["As", "4e", 0, 0, 0.3791], ["O", "2a", 0, 0, 0]], "relaxed_in": "HSE06+D3", "starting_structure": "a calculated one from the Materials Project"}, "notes_on_the_results": {"notes": ["There are no reliable elastic constants in HSE06+D3. A strained cell lies 1.1 meV per atom lower than it would if its stress were linear in the strain, so the stresses give no reliable elastic constants. That can happen where a strain lets an open shell's orbitals or spins settle into another state, or where the crystal is near an instability.", "A linear fit to the stresses all the same gives, in GPa, C₁₁ = 170, C₁₂ = 96.0, C₁₃ = 28.3, C₃₃ = 115, C₄₄ = 27.6, C₆₆ = 87.5 (atoms relaxed under strains of about 1%, x along a and y in the plane of a and b, averaged over magnetic domains). Hill's mean of those gives a bulk modulus of 80.1 GPa and a shear modulus of 43.8 GPa. These numbers may be far off, and don't count as results."]}, "run_times": {"this_calculation": ["HSE06+D3 relaxation in a fixed cell for the elastic constants, 9 runs (28 atoms, 18 k-points, spin-polarised): from 70 s (5 steps) to 3.7 min (4 steps) on 32 vCPUs, summing to 19 min."]}}